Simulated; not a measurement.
{"formula": "Mg(NH3)(H5BN)2", "space_group": "P2_1/c", "property": "one free layer's structure and bands, and the energy to peel it off the crystal", "method": {"name": "r²SCAN+rVV10, with HSE06 for the gap that is marked so", "program": "dft", "known_error": "In our tests its exfoliation energies lay within the wide scatter of measurements for three crystals and 35% under the one measurement for a fourth, the gaps of 11 monolayers were on average a fifth narrower than tunnelling spectra give on a substrate (which itself narrows them), and the ionisation energies of three dichalcogenides were within 0.15 eV of the usual values on a substrate, so that with the narrow gaps their affinities came out 0.4 to 0.6 eV too large, while wide-gap BN's ionisation energy was 1.5 eV too small. Those tests were all without HSE06."}, "notes": ["The layers touch through hydrogen atoms and may be held by hydrogen bonds, which hold none of the crystals in our tests.", "X lies along the layer's a, and Y along its b.", "The layer's values leave out spin–orbit coupling.", "The shortest contact between the crystal's layers is H–H.", "The layer was relaxed with about 14 Å of vacuum between its images, keeping its symmetry, and wasn't tested for distortions or unstable vibrations. Its cell is converged to about 0.3% by its stress, with any steps made between relaxations in fixed cells.", "The space group and the ground state are the bulk crystal's, as are the sizes of the errors in the later notes, though their warnings about the method hold for the layer too.", "The remaining notes are on the crystal's structure and ground state.", "The gap in r²SCAN+rVV10 is typically 20 to 30% too narrow, by our tests."], "caution": "Some of these results are doubtful; see the notes after them.", "values": {"exfoliation_energy_meV_per_Å2": 21.2, "exfoliation_energy_meV_per_atom": 21, "exfoliation_energy_without_relaxing_the_layer_meV_per_Å2": 26.2, "layer_band_gap_eV": 5.0, "layer_gap_is_direct": null, "layer_least_direct_gap_eV": 5.04, "layer_least_direct_gap_at": "Γ", "layer_band_gap_hse06_eV": 5.38, "layer_ionisation_energy_eV": 5.35, "layer_electron_affinity_eV": 0.35, "layer_magnetic_order": "none", "layer_thickness_between_outermost_nuclei_Å": 8.24, "layer_strain_when_freed_percent": {"least": -1.3, "greatest": 2.2}, "layer_spacing_in_the_crystal_Å": 7.78, "shortest_contact_between_layers_Å": 2.09}, "structure": {"free_layer": {"layer_group_in_its_standard_setting": "p2_1/b11", "cell": {"a": 8.418, "b": 9.122, "gamma": 90.0}, "columns": ["element", "x", "y", "height_Å"], "atoms": [["N", 0.2664, 0.5004, -3.53], ["N", 0.7664, 0.9996, -3.53], ["N", 0.0003, 0.1051, -1.301], ["N", 0.5003, 0.3949, -1.301], ["N", 0.1648, 0.6146, -0.66], ["N", 0.6648, 0.8854, -0.66], ["N", 0.3352, 0.1146, 0.66], ["N", 0.8352, 0.3854, 0.66], ["N", 0.4997, 0.6051, 1.301], ["N", 0.9997, 0.8949, 1.301], ["N", 0.2336, 0.0004, 3.53], ["N", 0.7336, 0.4996, 3.53], ["H", 0.1753, 0.4676, -4.12], ["H", 0.6753, 0.0324, -4.12], ["H", 0.3689, 0.4649, -3.956], ["H", 0.8689, 0.0351, -3.956], ["H", 0.268, 0.6118, -3.507], ["H", 0.768, 0.8882, -3.507], ["H", 0.0475, 0.2003, -3.416], ["H", 0.5475, 0.2997, -3.416], ["H", 0.2026, 0.7965, -2.222], ["H", 0.7026, 0.7035, -2.222], ["H", 0.2263, 0.216, -2.152], ["H", 0.7263, 0.284, -2.152], ["H", 0.0299, 0.3436, -1.936], ["H", 0.5299, 0.1564, -1.936], ["H", 0.3999, 0.7074, -1.478], ["H", 0.8999, 0.7926, -1.478], ["H", 0.0523, 0.0056, -1.46], ["H", 0.5523, 0.4944, -1.46], ["H", 0.047, 0.6339, -0.806], ["H", 0.547, 0.8661, -0.806], ["H", 0.2753, 0.849, -0.406], ["H", 0.7753, 0.651, -0.406], ["H", 0.3235, 0.1049, -0.348], ["H", 0.8235, 0.3951, -0.348], ["H", 0.0269, 0.1311, -0.336], ["H", 0.5269, 0.3689, -0.336], ["H", 0.4731, 0.6311, 0.336], ["H", 0.9731, 0.8689, 0.336], ["H", 0.1765, 0.6049, 0.348], ["H", 0.6765, 0.8951, 0.348], ["H", 0.2247, 0.349, 0.406], ["H", 0.7247, 0.151, 0.406], ["H", 0.453, 0.1339, 0.806], ["H", 0.953, 0.3661, 0.806], ["H", 0.4477, 0.5056, 1.46], ["H", 0.9477, 0.9944, 1.46], ["H", 0.1001, 0.2074, 1.478], ["H", 0.6001, 0.2926, 1.478], ["H", 0.4701, 0.8436, 1.936], ["H", 0.9701, 0.6564, 1.936], ["H", 0.2737, 0.716, 2.152], ["H", 0.7738, 0.784, 2.152], ["H", 0.2974, 0.2965, 2.222], ["H", 0.7974, 0.2035, 2.222], ["H", 0.4525, 0.7003, 3.416], ["H", 0.9525, 0.7997, 3.416], ["H", 0.232, 0.1118, 3.507], ["H", 0.732, 0.3882, 3.507], ["H", 0.1311, 0.9649, 3.956], ["H", 0.6311, 0.5351, 3.956], ["H", 0.3247, 0.9676, 4.12], ["H", 0.8247, 0.5324, 4.12], ["Mg", 0.2529, 0.4213, -1.507], ["Mg", 0.7529, 0.0787, -1.507], ["Mg", 0.2471, 0.9213, 1.507], ["Mg", 0.7471, 0.5787, 1.507], ["B", 0.0786, 0.22, -2.239], ["B", 0.5786, 0.28, -2.239], ["B", 0.2639, 0.7463, -1.212], ["B", 0.7639, 0.7537, -1.212], ["B", 0.2361, 0.2463, 1.212], ["B", 0.7361, 0.2537, 1.212], ["B", 0.4214, 0.72, 2.239], ["B", 0.9214, 0.78, 2.239]], "relaxed_in": "r²SCAN+rVV10"}, "bulk_crystal": {"cell": {"a": 7.816, "b": 8.923, "c": 8.526, "beta": 95.29}, "sites": [["N", "4e", 0.0322, 0.0038, 0.2164], ["N", "4e", 0.3311, 0.6081, 0.9724], ["N", "4e", 0.414, 0.1241, 0.165], ["H", "4e", -0.0023, 0.0802, 0.1305], ["H", "4e", 0.0118, 0.0584, 0.318], ["H", "4e", 0.0577, 0.6995, 0.9955], ["H", "4e", 0.0583, 0.0788, 0.7943], ["H", "4e", 0.2197, 0.7175, 0.1868], ["H", "4e", 0.2608, 0.1561, 0.6718], ["H", "4e", 0.2448, 0.6492, 0.498], ["H", "4e", 0.3158, 0.507, 0.0253], ["H", "4e", 0.2743, 0.224, 0.3702], ["H", "4e", 0.3985, 0.1451, 0.0472], ["H", "4e", 0.4548, 0.6384, 0.0056], ["H", "4e", 0.4758, 0.1624, 0.8163], ["H", "4e", 0.4578, 0.6056, 0.3112], ["Mg", "4e", 0.2917, 0.5712, 0.7283], ["B", "4e", 0.2083, 0.7228, 0.0401], ["B", "4e", 0.3531, 0.2375, 0.7582]], "relaxed_in": "r²SCAN+rVV10", "starting_structure": "a calculated one from the Materials Project"}}, "ground_state": {"method": "r²SCAN+rVV10", "program": "dft", "energy_above_hull_meV_per_atom": 13, "magnetic_order": "none"}, "notes_on_the_results": {"notes": ["The layer changes its shape when it's freed, with atoms moving by up to 0.9 Å.", "The layer's gap comes out indirect, with its valence top at X and its conduction bottom at Γ, but by under 0.1 eV, too little for the method to settle.", "In HSE06, by the DFT code, at the same positions and without spin–orbit coupling, the layer's gap is 5.38 eV, direct or nearly so. The crystal's gap in HSE06 is 6.59 eV.", "The lowest empty level lies so near the vacuum's that it may be a diffuse state, which spreads out from the layer's faces. Its depth, and so the gap and the affinity, can depend much on the functional."]}, "run_times": {"this_property": ["r²SCAN+rVV10 single point, 14 runs (76 atoms): from 10 s to 17 s (both of those: 36 k-points) on 16 vCPUs (AMD EPYC), summing to 3.1 min.", "r²SCAN+rVV10 relaxation in a fixed cell, 7 runs (76 atoms): from 19 s (9 k-points, cell with vacuum, 6 steps) to 39 s (36 k-points, 12 steps) on 16 vCPUs (AMD EPYC), summing to 3.1 min.", "r²SCAN+rVV10 single point with band energies, 2 runs (76 atoms, 9 k-points, cell with vacuum): 27 s (bands at 20 k-points) and 39 s (bands at 27 k-points) on 16 vCPUs (AMD EPYC).", "HSE06 single point (76 atoms, 4 k-points, cell with vacuum): 41 s on 32 vCPUs (AMD EPYC).", "HSE06 single point with band energies (76 atoms, 12 k-points, bands at 3 k-points): 43 s on 16 vCPUs (AMD EPYC).", "Together these used 2.5 vCPU-hours."]}}